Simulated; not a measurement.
{"formula": "Sn3O4", "space_group": "Pbam", "property": "Seebeck coefficient against doping and temperature", "of": {"carriers": "holes"}, "method": {"name": "Boltzmann equation at a constant relaxation time, on r²SCAN's bands with spin–orbit coupling", "program": "The DFT code and BoltzTraP2 26.3.1", "known_error": "In our only tests with gaps over 1 eV in r²SCAN, on three oxides and TiCoSb, whose gaps reach 2.2 eV, it fell short of all 14 measured coefficients, typically by a third. Our checks add no k-points between the lines that a note describes, so a value can occasionally be off by several times what they show, above all where many bands cross near an edge, as in a supercell."}, "notes": ["Each mass is that of one parabolic band with as many holes and the same conductivity or Seebeck coefficient.", "The values without an axis are for grains of all orientations side by side.", "While one sign of carrier conducts, the coefficient depends on how the relaxation time changes with energy, and not on its length. The second set of values has scattering in proportion to the density of states, which in doped crystals missed measurements by more, nearly always falling short, and sometimes had the wrong sign.", "The highest power factor is sought among the dopings of 10¹⁷ to 10²¹ per cm³ that give the coefficient the carriers' own sign, and leave the Fermi level within 0.5 eV of the gap.", "Doping only moves the Fermi level in the static crystal's bands, which is crude at 10²¹ per cm³. Phonon drag and polarons are left out, and whether the crystal can be so doped or so heated isn't calculated.", "The remaining notes are on the crystal's structure and ground state.", "The gap in r²SCAN is typically 20 to 30% too narrow, by our tests."], "caution": "Some of these results are doubtful; see the notes after them.", "values": {"net_doping_per_cm3": [1e+18, 1e+19, 1e+20, 1e+21], "seebeck_coefficient_microvolt_per_K": {"300 K": [541, 345, 163, 46], "600 K": [636, 438, 245, 82], "900 K": [672, 486, 290, 108]}, "seebeck_coefficient_with_scattering_by_density_of_states_microvolt_per_K": {"300 K": [487, 291, 112, 20], "600 K": [575, 377, 186, 43], "900 K": [619, 430, 236, 69]}, "seebeck_coefficient_by_axis_microvolt_per_K": {"a": {"300 K": [536, 340, 158, 27], "600 K": [622, 424, 230, 58], "900 K": [658, 466, 270, 83]}, "b": {"300 K": [540, 343, 158, 43], "600 K": [626, 429, 235, 67], "900 K": [658, 470, 273, 82]}, "c": {"300 K": [544, 348, 167, 53], "600 K": [644, 447, 255, 94], "900 K": [681, 499, 304, 124]}}, "conductivity_over_relaxation_time_1e18_per_ohm_m_s": {"300 K": [0.031, 0.31, 2.9, 22], "600 K": [0.026, 0.26, 2.6, 20], "900 K": [0.023, 0.23, 2.2, 18]}, "conductivity_over_relaxation_time_by_axis_1e18_per_ohm_m_s": {"a": {"300 K": [0.018, 0.18, 1.7, 10], "600 K": [0.015, 0.15, 1.4, 9.1], "900 K": [0.012, 0.12, 1.1, 7.7]}, "b": {"300 K": [0.025, 0.25, 2.4, 16], "600 K": [0.021, 0.21, 2.0, 14], "900 K": [0.017, 0.17, 1.6, 12]}, "c": {"300 K": [0.049, 0.48, 4.7, 39], "600 K": [0.044, 0.44, 4.3, 36], "900 K": [0.04, 0.39, 3.9, 33]}}, "undoped_seebeck_coefficient_microvolt_per_K": {"600 K": -351, "900 K": -299}, "undoped_seebeck_coefficient_with_scattering_by_density_of_states_microvolt_per_K": {"600 K": -164, "900 K": -178}, "undoped_seebeck_coefficient_by_axis_microvolt_per_K": {"a": {"600 K": null, "900 K": null}, "b": {"600 K": -179, "900 K": -184}, "c": {"600 K": -499, "900 K": -390}}, "undoped_conductivity_over_relaxation_time_1e18_per_ohm_m_s": {"600 K": 2.9e-05, "900 K": 0.0039}, "undoped_conductivity_over_relaxation_time_by_axis_1e18_per_ohm_m_s": {"a": {"600 K": 1.1e-05, "900 K": 0.0014}, "b": {"600 K": 1.9e-05, "900 K": 0.0025}, "c": {"600 K": 5.5e-05, "900 K": 0.0078}}, "undoped_carriers_of_each_sign_per_cm3": {"600 K": 410000000000000.0, "900 K": 6.1e+16}, "fermi_level_below_the_valence_band_top_eV": {"300 K": [-0.1, -0.04, 0.04, 0.2], "600 K": [-0.26, -0.14, -0.01, 0.19], "900 K": [-0.44, -0.26, -0.07, 0.17]}, "conductivity_mass_in_electron_masses": {"300 K": [0.92, 0.92, 0.96, 1.3], "600 K": [1.1, 1.1, 1.1, 1.4], "900 K": [1.2, 1.3, 1.3, 1.6]}, "seebeck_mass_in_electron_masses": {"300 K": [1.4, 1.5, 1.5, 1.6], "600 K": [1.5, 1.5, 1.5, 1.4], "900 K": [1.5, 1.5, 1.5, 1.3]}, "highest_power_factor_over_relaxation_time_1e10_W_per_m_K2_s": {"300 K": 8.0, "600 K": 19, "900 K": 26}, "doping_at_that_power_factor_per_cm3": {"300 K": 1e+20, "600 K": 3e+20, "900 K": 4e+20}, "seebeck_coefficient_at_that_power_factor_microvolt_per_K": {"300 K": 137, "600 K": 158, "900 K": 175}, "gap_of_these_bands_eV": 1.33}, "structure": {"cell": {"a": 7.695, "b": 9.302, "c": 3.234}, "sites": [["Sn", "2a", 0, 0, 0], ["Sn", "4h", 0.1054, 0.3164, 0.5], ["O", "4g", 0.1682, 0.1726, 0], ["O", "4h", 0.1219, 0.8959, 0.5]], "relaxed_in": "r²SCAN", "starting_structure": "a guess, made by putting other elements into another crystal's structure, and relaxing or resizing it with learned potentials"}, "ground_state": {"method": "r²SCAN", "program": "dft", "energy_above_hull_meV_per_atom": 118, "magnetic_order": "none"}, "notes_on_the_results": {"notes": ["The undoped crystal's own electrons and holes change the coefficient by 10 μV/K or more up to 10¹⁸ per cm³ at 900 K, and the second set's often at heavier doping and lower temperature too. Those values hang on the gap, and on giving electrons and holes the same relaxation time. r²SCAN usually makes a gap too narrow. HSE06 gives these bands a gap of 1.77 eV.", "The bands have a gap of 1.33 eV, against a gap of 1.34 eV without spin–orbit coupling.", "Within 0.3 eV of their top, the valence bands have maxima at the zone-boundary point k = (0, 0.5, 0.5) (one valley, shared by 2 bands). Here k is in the reciprocal axes of the conventional cell. Valleys with a barrier of under 15 meV between them count as one. Where two bands cross, the interpolation can make the crossing look like a valley.", "The sums count the calculated bands' states within 1.2 eV of the band edges, with BoltzTraP2's limit on the Fermi function's argument (fd._FD_XMAX) set to 60. For the second set, our script finds the mean squared velocity at each energy in bins of 0.005 meV, on up to eight randomly shifted k-meshes.", "BoltzTraP2 interpolated the bands from 706 k-points that symmetry leaves distinct, and misses further points near the edges by about 1 meV. The crystal's lattice planes lie up to 9.3 Å apart, so each k-point near a band edge was put on a line of 12 across the zone, at right angles to those planes. As a check, the sums were repeated with lines of half as many, and with a Fourier series that is smoother from one line to the next, each time with other random shifts. That changes the given tables of Seebeck coefficients and conductivities by 4% or less, with a coefficient's size taken as at least 86 μV/K and at most 500. Any that it changes by over 5%, or doesn't give, is null, as is an axis's coefficient wherever its conductivity is. So is any mass or power factor that rests on one, or itself changes by over 10%, or whose best doping isn't settled.", "The undoped values hang on the gap, and the coefficient above all on the assumption that electrons and holes have the same relaxation time. At 600 and 900 K they hold only for a perfect crystal, since a real one's defects can outnumber so few carriers. At 300 K so few carriers cross the gap that they aren't given.", "The remaining notes are on the crystal's structure and ground state.", "Another structure of this formula, one built by analogy with a form of Pb₃O₄, in space group P4_2/mbc, lies 81 meV per atom below the crystal."]}, "run_times": {"this_property": ["r²SCAN+SOC single point with band energies, 4 runs (14 atoms, 40 k-points): from 8 s (bands at 4 k-points) to 50 s (bands at 247 k-points) on 16 vCPUs, summing to 1.8 min.", "r²SCAN+SOC single point with band energies, 2 runs (14 atoms, 40 k-points): 50 s (bands at 168 k-points) and 56 s (bands at 167 k-points) on 16 vCPUs (Intel Xeon).", "BoltzTraP2, band interpolation and Boltzmann transport, 3 runs (14 atoms, 6 bands): from 15 s to 19 s (both of those: 706 irreducible k-points) on 4 vCPUs (AMD EPYC), summing to 52 s.", "BoltzTraP2, band interpolation and search for valleys (14 atoms, 6 bands, 377 irreducible k-points): 8 s on 4 vCPUs (Intel Xeon).", "Together these used 61 vCPU-minutes."]}}